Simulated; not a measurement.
{"formula": "LiNi2P2", "space_group": "I4/mmm", "property": "phonon-limited electrical resistivity", "method": {"name": "Harmonic phonons and their coupling to the electrons by linear response in r²SCAN, without spin–orbit coupling, and then the Boltzmann equation, whose result our own script scales to the converged plasma energy", "program": "dft", "known_error": "In our tests it gave 0.35 to 1.6 times the measured resistivities of 37 compounds, and typically 0.85 times."}, "notes": ["The mesh of phonons stands for a supercell 14 Å wide. The electrons' smearing of 0.4 eV, with which the phonons were calculated, can hide a weak charge-density wave. For the sums over the Fermi surface, the phonons and their coupling were interpolated onto a much denser mesh.", "The resistivity that is given without an axis is the inverse of the conductivity's mean over directions, the mean free path is a mean too, and the plasma energy a root mean square.", "Spin fluctuations are left out, and if they are strong here they would add to the resistivity.", "In our tests on 20 superconductors, λ in r²SCAN was typically 1.5 times the value inferred from experiment."], "values": {"resistivity_300K_microohm_cm": 21, "resistivity_by_axis_300K_microohm_cm": {"a": 22, "c": 19}, "resistivity_rise_300K_percent_per_K": 0.39, "resistivity_77K_microohm_cm": 2.7, "resistivity_of_8nm_wire_along_best_of_three_axes_300K_microohm_cm": 34, "current_weighted_mean_free_path_300K_nm": 6.4, "drude_lifetime_300K_fs": 11, "electronic_thermal_conductivity_by_wiedemann_franz_300K_W_per_m_K": 35, "plasma_energy_eV": 4.5, "plasma_energy_by_axis_eV": {"a": 4.6, "c": 4.5}, "root_mean_square_fermi_speed_1e6_m_per_s": 0.46, "states_of_both_spins_at_fermi_level_per_eV_per_atom": 0.48, "electron_phonon_coupling_lambda": 0.38, "transport_electron_phonon_coupling": 0.41, "phonon_energy_below_which_half_of_the_transport_coupling_lies_meV": 20, "phonon_energy_below_which_half_of_the_resistivity_at_77K_lies_meV": 16}, "structure": {"cell": {"a": 3.733, "c": 9.143}, "sites": [["Li", "2a", 0, 0, 0], ["Ni", "4d", 0, 0.5, 0.25], ["P", "4e", 0, 0, 0.3817]], "relaxed_in": "r²SCAN", "starting_structure": "a measured one from the Crystallography Open Database"}, "ground_state": {"method": "r²SCAN", "program": "dft", "energy_above_hull_meV_per_atom": 0, "magnetic_order": "none"}, "notes_on_the_results": {"notes": ["In μΩ cm, the resistivity is 1207 times the transport coupling, λ_tr, over the square of the plasma energy in eV, times 0.92 for how fully 300 K excites the phonons, and times 0.93 for the rest: the current favours the states that scatter least, and the bands change within kT of the Fermi level. The rise with temperature and the value at 77 K are by Ziman's formula, which at 77 K lay 10 to 80% above the full Boltzmann equation in our tests.", "The wire is a square one along c, the best of three directions at right angles, whose walls scatter every electron diffusely. Wires in other directions may differ: in our two tests on cubic metals, they gave up to 7% more in NiAl, and about twice as much in ReO₃.", "The mean free path isn't scaled to the converged plasma energy, and its convergence with the mesh for the Fermi surface wasn't checked. With an eighth of the points on the mesh for the Fermi surface, the resistivity comes out within 1%, and the wire's differs by under 1%. The full mesh's density of states is within 3% of the converged one. There were 2 runs, in which the phonons' mesh, the k-points and the Fermi surface's mesh stood for supercells of the following widths. At 11, 34 and 82 Å, the softest phonons depended much on their interpolation, and λ was 0.38. The run at 14, 28 and 112 Å gave this result. At q = (0.5, 0, 0.5) in the reciprocal axes of the cell that is given, where a distortion would double the primitive cell, the phonons are merely interpolated, so an instability there could be missed."]}, "run_times": {"this_property": ["r²SCAN single point, 2 runs (5 atoms): 4 s (147 k-points) and 12 s (1,600 k-points) on 4 vCPUs (AMD EPYC).", "r²SCAN relaxation (5 atoms, 576 k-points, 4 steps): 9 s on 4 vCPUs (AMD EPYC).", "r²SCAN DFPT electron–phonon coupling with its ground state, Boltzmann resistivity and Eliashberg equations, 2 runs (5 atoms): 18 min (9×9×9 k-mesh, 3×3×3 q-mesh, 22×22×22 fine k- and q-mesh) and 61 min (256 k-points, 32-point q-mesh, 16,384-point fine k- and q-mesh) on 16 vCPUs (AMD EPYC).", "Together these used 21 vCPU-hours."]}}